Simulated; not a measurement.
{"formula": "KSrSb", "space_group": "P4/nmm", "property": "refractive index and optical absorption", "method": {"name": "r²SCAN+rVV10 by independent particles, moved to HSE06's gap, without excitons, local fields, phonons or spin–orbit coupling", "program": "dft", "known_error": "In our tests on 54 crystals with direct gaps over 1.2 eV, it missed the refractive index measured below the gap by 3% on average, while Abbe numbers were about a quarter too high, and absorption near the edge was often only half the measured."}, "notes": ["If p, d or f levels of Sb form a band edge, spin–orbit coupling mixes them, which can brighten a weak or forbidden transition, though not one that parity forbids, and can shrink the spread between polarisations.", "The onsets share the error of HSE06's gap. In our tests on 150 semiconductors to which it gave 1 to 4 eV, HSE06 missed the measured gap by 0.3 eV on average, and was up to about 1 eV too narrow in ionic ones.", "The remaining notes are on the crystal's structure and ground state.", "The gap in r²SCAN+rVV10 is typically 20 to 30% too narrow, by our tests.", "With spin–orbit coupling a gap in r²SCAN+rVV10 is usually too narrow, so it needn't be nearer the real one than the gap without."], "caution": "Some of these results are doubtful; see the notes after them.", "structure": {"origin_choice": 2, "cell": {"a": 5.572, "c": 8.358}, "sites": [["K", "2c", 0.25, 0.25, 0.3751], ["Sr", "2a", 0.75, 0.25, 0], ["Sb", "2c", 0.25, 0.25, 0.7891]], "relaxed_in": "r²SCAN+rVV10", "starting_structure": "a calculated one from the Open Quantum Materials Database"}, "values": {"refractive_index_at_long_wavelengths": 2.45, "electronic_permittivity": 6.0, "refractive_index_at_589_nm": 3.07, "refractive_index_at_589_nm_by_polarisation": {"across c": 3.07, "along c": 3.08}, "birefringence_at_long_wavelengths": 0.038, "birefringence_at_589_nm": 0.014, "abbe_number": null, "onset_of_direct_absorption_at_1_per_μm_eV": 2.0, "onset_above_band_gap_eV": 0.13, "onset_of_direct_absorption_at_10_per_μm_eV": 2.39, "direct_absorption_at_589_nm_per_μm": 2.4, "efficiency_of_an_ideal_solar_cell_0.5_μm_thick_by_direct_absorption_percent": 21.0}, "ground_state": {"method": "r²SCAN+rVV10", "program": "dft", "energy_above_hull_meV_per_atom": 65, "magnetic_order": "none"}, "notes_on_the_results": {"notes": ["Every transition is moved up by 0.18 eV, which makes the least direct gap 1.90 eV, as in HSE06. The band gap in HSE06 is 1.87 eV, and without phonons nothing is absorbed between the two.", "The transition across r²SCAN+rVV10's least direct gap, at Γ, is forbidden or nearly so: its Kane energy 2|p|²/m is under 0.01 eV. The first transition at that point whose mean Kane energy is 1 eV or more lies 0.27 eV higher.", "Some polarisation reaches 1 per μm at 1.97 eV, and at 2.16 eV all of them do, a spread of 0.19 eV. By axis, it is first reached at 2.16 eV across c and 1.97 eV along c.", "Up to 9 eV, the mean ε₂, smoothed by 0.1 eV, has peaks of 14 at 3.6 eV, 2.2 at 7.1 eV and 1.8 at 8.7 eV.", "Light of 589 nm lies above the direct gap, so the index there is the real part of a complex one, which we haven't tested and which can change fast with the wavelength. The mean index rises by 0.3885 from 656 to 486 nm, for an Abbe number of 5.3, which doesn't count, since the crystal absorbs at or near those wavelengths.", "Sunlight (AM1.5G) offers 17.6 mA/cm² above the band gap of 1.87 eV, of which a film 500 nm thick on a mirror, with no reflection at its front, absorbs 14.6. With only the radiative loss of a perfect absorber with that gap, a film's efficiency would be 21.0%.", "Spin–orbit coupling, which is left out, narrows the least direct gap by 0.13 eV, and may move the onsets by as much.", "The remaining notes are on the crystal's structure and ground state.", "The crystal lies 65 meV per atom above another structure of this formula, one from our own calculations in space group P6_3/mmc."]}, "run_times": {"this_property": ["HSE06 single point (6 atoms, 32 k-points): 7 s on 16 vCPUs (AMD EPYC).", "r²SCAN+rVV10 single point with independent-particle optics (6 atoms, 64 k-points, 88 bands, k·p interpolation between the k-points): 56 s on 4 vCPUs (Intel Xeon).", "r²SCAN+rVV10 single point with independent-particle optics (6 atoms, 64 k-points, 1 k-point for the optics, 25 empty bands): 15 s on 4 vCPUs (Intel Xeon).", "Together these used 6.6 vCPU-minutes."]}}